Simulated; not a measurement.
{"step": "NH* + O* → OH* + N*", "face": "NiAl(110)", "about": "Part of a network of reactions for the thermal atomic layer deposition of NiAl on itself. The slab was cut from the crystal at rev-vdW-DF2's lattice (a = 2.881 Å), and is 6.2 Å thick, with its lowest 50% of atoms held and Al and Ni outermost. In rev-vdW-DF2 it had the lowest surface energy of 8 endings of 5 low-index faces that aren't polar, each in its smallest cell, at chemical potentials midway between those of the film's equilibria with its two neighbouring solids. In rev-vdW-DF2's tests of this slab with Cl, CO and an adatom, a finer k-mesh than the energies' moved an energy of adsorption by up to 0.02 eV (1.2%), a wider cell (where the site was the same) by 0.01 eV (1.1%), and more held layers by 0.04 eV (2.9%), where the percentages are of those energies' mean size.", "method": "Plane-wave PAW DFT in our DFT code. rev-vdW-DF2 made the structures and vibrations, from starts that learned potentials proposed, and r²SCAN+rVV10, optB88-vdW and RPBE are single points on those structures. optB88-vdW is close kin to rev-vdW-DF2, so their agreement shows little, and RPBE has no dispersion, so it binds large fragments too weakly. A star marks what is adsorbed. Each fragment is alone in its cell on a clean face, where a film that grows is crowded and rough. Energies are electronic, with no zero-point energy unless they say so. The slab is Al32Ni32, with its lowest 32 atoms held, in a cell of 0.94 nm² by 22.5 Å, with a dipole correction. Its k-mesh is 2×2 shifted for structures and 3×3 for energies, which are extrapolated from a Gaussian smearing of 0.2 eV. Each energy had a search for lower electronic states. rev-vdW-DF2's also tested for a magnet, and the other methods have spin only where it found one. Wavenumbers are with the slab held still, so by the reduced mass the stretch of a bond to one of its atoms is too low, by up to about half where that atom is much the lighter. Reactants and products are each at their lowest found, and apart, from runs that aren't among those timed here. Atoms count as bonded within 1.22 times the sum of their covalent radii plus 0.1 Å, and hollows of different stacking aren't told apart.", "search": "The learned potential PET-MAD began 18 scans and 40 guesses with the bonds half made, and refined the lowest, which it also tried at 24 other places. Another learned potential climbed from 32 copies of the lowest tops. DFT tried 4 of the lowest paths, and a lower one may exist. Moves between sites and conformers are taken to be faster than the step. One calculator jumped between all these structures, which is the likely cause of any warning on its trajectory's energy.", "known_errors": ["Against 15 barriers of small molecules on Ru, Rh, Ir and NiAl, derived from measurements (three are those of functionals that match molecular beams, one of them RPBE), the mean absolute error was 0.41 eV (46% of the mean size) in rev-vdW-DF2, 0.50 (55%) in r²SCAN+rVV10, 0.35 (39%) in optB88-vdW and 0.16 (18%) in RPBE. On average rev-vdW-DF2 put the 7 from the gas 0.56 eV (77%) too low, the 5 splittings on the surface 0.29 eV (31%) too low and the 3 recombinations 0.28 eV (22%) too high. In rev-vdW-DF2, 29 differences between them of over 0.2 eV (0.87 on average) were 58% off, and 86% had the right sign. So rev-vdW-DF2 missed our pass mark (0.2 eV and 25%, with differences under 50% off and 85% right in sign). RPBE met it. Trends between faces are barely tested. No measured case had a halogen, a precursor or a large ligand, or was on Mo or a silicide.", "A random 162 steps were searched again on PET-MAD alone, about three times as hard and from another seed. In rev-vdW-DF2 its top was over 0.1 eV lower (about 14% of a typical barrier) in 24, and that much higher in 11. Only 10 of the lower ones were converged saddles that lead to the products, and those were at most 0.5 eV lower.", "As a test of the program alone, VASP made r²SCAN+rVV10 single points on the same structures for 1099 steps of smaller fragments without spin. Its barriers differed from our DFT code's by a mean 0.004 eV (0.6% of their mean size), and by at most 0.03."], "outcome": "The top is a saddle that was converged on DFT's forces, with a negative curvature along its mode. DFT relaxations from its two sides gave the structures before and after it. Those could stop at 0.05 eV/Å, so either may be a shelf and no true minimum.", "top_above_the_reactants_eV": {"rev-vdW-DF2": 1.64, "r²SCAN+rVV10": 1.82, "optB88-vdW": 1.69, "RPBE": 1.62, "range": "0.20 eV, 12% of their mean size (0.18 eV without RPBE)"}, "reaction_energy_eV": {"rev-vdW-DF2": 0.81, "r²SCAN+rVV10": 0.81, "optB88-vdW": 0.89, "RPBE": 0.85, "range": "0.08 eV, 10% of their mean size (0.08 eV without RPBE)", "signs": "agree"}, "rates": {"about": "By transition-state theory, at kT/h over the highest in free energy of the top and the two sides, with no tunnelling, diffusion or count of equivalent paths. Where two fragments meet, a constant is per site, and is to be multiplied by both coverages. The adsorbate's atoms vibrate harmonically on a rigid slab, with imaginary modes and those under 50 cm⁻¹ raised to that, which understates the entropy of what is loosely bound.", "°C": [200, 300, 400], "forward": {"rev-vdW-DF2_zero_point_change_to_the_top_eV": -0.14, "rev-vdW-DF2_prefactor_over_the_top_at_300_°C_per_s": "9.3e+12", "log10_rate_constant_per_s": {"rev-vdW-DF2": [-3.1, -0.2, 1.8], "r²SCAN+rVV10": [-5.0, -1.8, 0.4], "optB88-vdW": [-3.6, -0.7, 1.4], "RPBE": [-2.8, 0.0, 1.9], "range": [2.2, 1.8, 1.5], "range_without_RPBE": [1.9, 1.6, 1.4]}}, "backward": {"rev-vdW-DF2_zero_point_change_to_the_top_eV": -0.09, "rev-vdW-DF2_prefactor_over_the_top_at_300_°C_per_s": "1.4e+12", "log10_rate_constant_per_s": {"rev-vdW-DF2": [4.3, 5.7, 6.6], "r²SCAN+rVV10": [2.4, 4.1, 5.3], "optB88-vdW": [4.6, 5.9, 6.8], "RPBE": [5.0, 6.2, 7.1], "range": [2.6, 2.1, 1.8], "range_without_RPBE": [2.2, 1.8, 1.5]}}}, "in_rev-vdW-DF2": {"apart": {"NH*": "N to 2 Al and 1 Ni", "O*": "O to 2 Al and 1 Ni", "N*": "N to 3 Al and 2 Ni", "OH*": "O to 2 Al"}, "along_the_path": {"before": {"eV_against_the_top_on_the_structures_mesh": -1.59, "parting_N1–H2_Å": 1.03, "forming_H2–O3_Å": 3.04, "bonded": "N to 2 Al and 1 Ni; O to 2 Al and 1 Ni"}, "top": {"eV_against_the_top_on_the_structures_mesh": 0.0, "parting_N1–H2_Å": 1.5, "forming_H2–O3_Å": 1.17, "bonded": "N to 2 Al and 1 Ni; O to 2 Al and 1 Ni"}, "after": {"eV_against_the_top_on_the_structures_mesh": -0.68, "parting_N1–H2_Å": 3.7, "forming_H2–O3_Å": 0.98, "bonded": "N to 2 Al and 2 Ni; O to 2 Al"}}, "at_the_top": {"bonds_to_the_slab_Å": {"N1–Al(s)": [1.89, 1.89], "N1–Ni(s)": [1.93], "O3–Al(s)": [1.93, 1.93], "O3–Ni(s)": [2.12]}, "own_bonds_Å": {"H2–O3": 1.17}, "bader_charge_e": -2.72, "bader_charges_e": {"N1": -1.8, "H2": 0.55, "O3": -1.47}, "work_function_eV": {"clean": 4.89, "with_it": 4.96}, "d_band_centre_of_the_bonded_atoms_when_clean_eV": -1.53, "largest_move_of_a_slab_atom_Å": 0.23, "wavenumbers_cm-1": "1244i 298 301 429 484 489 599 1191 1430", "structure_Å": "N1 0.00 0.00 1.08; H2 -1.17 0.83 1.53; O3 -2.09 1.48 1.23; Al(s) 1.52 0.67 0.19; Al(s) -0.13 -1.66 0.19; Ni(s) -1.00 0.71 -0.41; Al(s) -3.51 0.75 0.14; Al(s) -1.88 3.06 0.14"}}, "run_times": ["a search for a fragment's poses with the learned potential PET-MAD (66 atoms): 116 s on 16 vCPUs (Intel Xeon).", "a search for a step's saddles with the learned potential PET-MAD (67 atoms): 387 s on 16 vCPUs (AMD EPYC).", "rev-vdW-DF2 search for a saddle and its ends in our DFT code, with the learned potential PET-MAD choosing the steps, 2 runs (67 atoms): 300 to 516 s each on 16 vCPUs (AMD EPYC).", "rev-vdW-DF2 relaxation of a slab in our DFT code (64 atoms): 23 s on 16 vCPUs (AMD EPYC).", "rev-vdW-DF2 single point on a slab in our DFT code, with a search for lower electronic states, 3 runs (64 to 67 atoms): 11 to 203 s each on 16 vCPUs (AMD EPYC).", "r²SCAN+rVV10 single point on a slab in our DFT code, with a search for lower electronic states, 2 runs (64 to 67 atoms): 71 to 107 s each on 16 vCPUs (AMD EPYC).", "optB88-vdW single point on a slab in our DFT code, with a search for lower electronic states, 2 runs (64 to 67 atoms): 18 to 35 s each on 16 vCPUs (AMD EPYC).", "RPBE single point on a slab in our DFT code, with a search for lower electronic states, 2 runs (64 to 67 atoms): 17 to 20 s each on 16 vCPUs (AMD EPYC).", "searches for saddles and their ends with a learned potential, and not DFT (67 atoms): 20 s on one shared H100.", "rev-vdW-DF2 force constants of an adsorbate by finite differences in our DFT code (67 atoms): 146 s on 16 vCPUs (AMD EPYC)."]}